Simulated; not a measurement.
{"formula": "Sc5InAl2", "space_group": "I4/mcm", "property": "Bader charges", "method": {"name": "r²SCAN, with Bader's analysis of the density", "program": "our DFT code", "known_error": "In our tests on over 100 crystals, our DFT code's and VASP's mean charges of an element differed by 0.01 e in the median, and by about 0.3 e at most, in perchlorates, where our DFT code's match a calculation with all the electrons."}, "notes": ["Sites are numbered by element in the order of the structure's list, and are given only where an element's atoms differ by 0.05 e or more.", "A Bader charge is not an oxidation state: in a salt it's usually smaller, and in an alloy it also counts how the atoms share the space.", "Our own script averages the atoms' charges, and gives any maximum of the density on a bond between two like atoms of a non-metal or metalloid to those atoms.", "Electrons between the atoms, as in an electride, count as an atom's unless the density has a maximum there."], "caution": "The crystal's structure or ground state is in some doubt; see the notes after the results.", "values": {"mean_charges_e": {"Sc": 1.3, "In": -2.49, "Al": -2.01}, "charges_of_unlike_sites_e": {"Sc1": 1.4, "Sc2": 1.28}, "mean_basin_volumes_Å3": {"Sc": 14.7, "In": 42.1, "Al": 32.1}}, "structure": {"cell": {"a": 7.456, "c": 12.936}, "sites": [["Sc", "4c", 0, 0, 0], ["Sc", "16l", 0.1638, 0.6638, 0.1468], ["In", "4a", 0, 0, 0.25], ["Al", "8h", 0.372, 0.872, 0]], "relaxed_in": "r²SCAN", "starting_structure": "a calculated one from the Alexandria database"}, "ground_state": {"method": "r²SCAN", "program": "our DFT code", "energy_above_hull_meV_per_atom": 46, "magnetic_order": "ferromagnetic", "kind_of_order_is_decided_in_this_method": false}, "notes_on_the_results": {"notes": ["The remaining notes are on the crystal's structure and ground state.", "The magnetic order is undecided, since a rougher run with opposed spins, which are slight within the atomic spheres, ended near or below parallel spins and wasn't followed up. DFT often gives a metal weak moments that the real one lacks, so this one's may not be real."]}, "run_times": {"this_property": ["Our DFT code, r²SCAN single point with Bader charges (16 atoms, 245 k-points, spin-polarised): 33 s on 16 vCPUs (AMD EPYC)."]}}